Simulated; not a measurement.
{"formula": "Sc4FeZn", "space_group": "C2/c", "property": "altermagnetism and spin splitting", "method": {"name": "r²SCAN", "program": "dft", "known_error": "Its classing of a given order agreed with a second analysis for all 137 antiferromagnets in our tests, so it is as sure as the calculated order and structure."}, "notes": ["The remaining notes are on the crystal's structure and ground state.", "r²SCAN puts the magnetic metals Cr, Fe and Co too low in energy beside many of their compounds, so one that has been made can seem unstable, most of all where that element is among its competing phases.", "r²SCAN can give a metal moments that are too large, or that the real one lacks, and can choose the wrong order."], "structure": {"cell": {"a": 7.939, "b": 11.758, "c": 5.532, "beta": 107.2}, "sites": [["Sc", "8f", 0.1039, 0.1752, 0.0463], ["Sc", "8f", 0.2128, 0.4207, 0.39], ["Fe", "4e", 0, 0.0015, 0.25], ["Zn", "4e", 0, 0.6266, 0.25]], "relaxed_in": "r²SCAN", "starting_structure": "a calculated one from the Alexandria database"}, "values": {"is_altermagnet": false, "largest_spin_moment_within_a_sphere_μB": 1.86}, "ground_state": {"method": "r²SCAN", "program": "dft", "energy_above_hull_meV_per_atom": 96, "magnetic_order": "antiferromagnetic"}, "notes_on_the_results": {"notes": ["In the calculated order, spins are parallel out to 5.53 Å, and opposed in all of the Fe–Fe pairs at 7.09 Å and in all at 7.15 Å. The real crystal's pattern can be another.", "It isn't an altermagnet, since a translation takes one spin's atoms to the other's, which makes the two spins' bands the same at every k-point. None of the orders that were searched is one."]}}